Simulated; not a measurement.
{"formula": "TiCl2", "space_group": "P-3m1", "property": "relaxed structure and ground state", "method": {"name": "PBE", "program": "VASP 6.6.1", "in_general": "The crystal is relaxed with density functional theory in VASP, a plane-wave PAW code, using PBE, a GGA functional, with spin. DFT starts from a learned potential's guess (PET-MAD or PET-OMat) where that lies near the starting structure, and from the starting structure too where the guess goes far. A few collinear magnetic orders are tried wherever a moment survives, and the relaxation keeps the starting symmetry unless such an order lowers it. All this is at 0 K, for perfectly ordered crystals, without zero-point energy, spin–orbit coupling, a Hubbard U or long-range dispersion forces. VASP gives the energies, forces and stresses, and our own optimiser moves the atoms and the cell, with the stress corrected for the finite cutoff.", "caveats": ["The ground state's runs didn't search the filling of the open d or f shell, so a state of lower energy, perhaps with a gap, may have been missed."]}, "caution": "Some of these results are doubtful; see the notes after them.", "values": {"volume_Å3_per_atom": 24.29, "density_g_per_cm3": 2.71, "formation_energy_eV_per_atom": -1.468, "band_gap_eV": 0.0, "magnetic_order": "antiferromagnetic", "net_spin_moment_μB_per_formula_unit": 0.0, "largest_atomic_spin_moment_μB": 1.2}, "structure": {"cell": {"a": 3.443, "c": 7.099}, "sites": [["Ti", "1a", 0, 0, 0], ["Cl", "2d", "1/3", "2/3", 0.2148]], "relaxed_in": "PBE", "starting_structure": "a calculated one from the Materials Project", "before_relaxation": {"space_group": "P-3m1", "cell": {"a": 3.527, "c": 6.824}, "sites": [["Ti", "1a", 0, 0, 0], ["Cl", "2d", "1/3", "2/3", 0.2195]]}}, "measured": ["Measured at an unlisted temperature: a = 3.561 Å and c = 5.875 Å (Wyckoff, Crystal Structures, volume 1, 1963; COD 9009121). The relaxed volume is 13.0% larger. Only the cell is compared, since that entry's coordinates are uncertain."], "notes_on_the_results": {"notes": ["Relaxed TiCl₂: space group P-3m1, 3 atoms in the primitive cell, 24.29 Å³ per atom, 2.71 g/cm³", "Neighbours: Ti has 6 Cl at 2.51 Å [TiCl₆ octahedron, angles 87 to 93°]. Cl has 3 Ti at 2.51 Å. The shortest Ti–Ti distance is 3.44 Å.", "The strongest bonds, judged by their lengths, form layers, and the shortest contact between those is Cl–Cl at 4.51 Å.", "DFT ends in this structure from the starting structure. From a learned potential's guess it ends in another form, which isn't clearly lower.", "Formation energy: −1.468 eV per atom, from hcp Ti (space group P6_3/mmc) and Cl₂ molecules.", "Magnetism: antiferromagnetic, with no net moment. Spins are opposed in 2/3 of the Ti–Ti pairs at 3.44 Å. The moments within atomic spheres, whose radii are about 0.4 of each atom's shortest bond and so grow with it, are Ti ±1.20 μB.", "This is the lowest state found from 15 collinear starts. On one structure close to the final one, rougher runs with fewer k-points give the states these energies in meV per Ti, by the share of Ti–Ti pairs that are opposed: this order (2/3 at 3.44 Å, 1/3 at 5.96 Å and all at 7.10 Å), −62; 2/3 at 3.44 Å, 2/3 at 5.96 Å and all at 7.10 Å, −44; 2/3 at 3.44 Å, 2/3 at 5.96 Å and none at 7.10 Å, −44; none at 3.44 Å, none at 5.96 Å and all at 7.10 Å (0.9 μB on Ti), −1.2; parallel (0.7 μB on Ti), 0. With each relaxed and with the full k-points, this state lies 55 meV per Ti below the state without moments.", "By our own fit to the orders' energies, the Ti–Ti pairs at 3.44 Å favour opposed spins, yet this order has 1/3 of them parallel. So a non-collinear order, which this search leaves out, is likely to be lower on the undistorted crystal, although this order's distortion can make up for that.", "This order strains the crystal by up to 1.0% and shifts atoms by up to 0.10 Å, which is averaged out in the structure above. Before that averaging, Ti has 6 Cl (2 at 2.49, 2 at 2.50 and 2 at 2.53 Å).", "Band gap (PBE): none, or under 0.05 eV, as the valence and conduction bands touch or nearly do. They are at most 0.03 eV apart, and the search goes no further. The density of states at the Fermi level, averaged over about 0.1 eV, is 0.49 per eV per atom."]}, "run_times": {"this_calculation": ["VASP, PBE single point, 34 runs (light settings): from 8 s (3 atoms, 144 k-points) to 2.4 min (12 atoms, 36 k-points, spin-polarised) on 16 vCPUs, summing to 32 min.", "The learned potential PET-OMat, finite-difference Hessian to precondition DFT's relaxation, 24 runs: from 5 s to 13 s (both of those: 3 atoms) on 4 vCPUs, summing to 3.2 min.", "VASP, PBE relaxation, unconverged (3 atoms, 405 k-points, spin-polarised, 26 steps): 11 min on 16 vCPUs (AMD EPYC).", "VASP, PBE relaxation, 23 runs (spin-polarised): from 58 s (3 atoms, 144 k-points, 5 steps) to 49 min (6 atoms, 576 k-points, 10 steps) on 16 vCPUs, summing to 4.2 h.", "VASP, PBE single point with band energies (12 atoms, 512 k-points, bands at 114 k-points, spin-polarised): 21 min on 16 vCPUs (AMD EPYC).", "Together these used 84 vCPU-hours."]}}